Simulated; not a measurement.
{"material": "amorphous In₅₅Zn₂₆W₁₉ oxide", "nominal_atomic_percent": {"In": 20.72, "O": 62.34, "W": 7.16, "Zn": 9.79}, "how_its_cells_were_made": "The learned potential PET-MAD-S 1.6 cooled 6 melts of about 98 atoms (starting temperature 3000 to 3500 K) at 65 to 77 K/ps, with its pressure corrected to DFT's, to 45% of their starting temperature, and then to 300 K in a few ps. VASP, in r²SCAN+rVV10 without spin, then relaxed each glass's atoms and volume at 0 K. Springs kept the hot anions from pairing. So fast a quench leaves more disorder than a real glass has, and the composition may really crystallise or unmix.", "cells": 6, "density": {"method": "The volume that VASP's r²SCAN+rVV10 gave after the learned potential's quench.", "known_error": "It was 4% from the measured density (root mean square) in 45 oxide glasses and dense films.", "g_per_cm3": 6.72}, "thermal_conductivity": {"method": "Calculated by the harmonic theory of Allen and Feldman, in r²SCAN+rVV10 without spin, by our plane-wave PAW DFT code. That relaxed each cell's atoms again at its volume, to 0.003 eV/Å, and found its force constants by perturbation theory, at 500 eV and Γ. They were interpolated to 4×4×4 wavevectors, with the long-ranged forces of the Born charges. A mode's diffusivity sums its couplings to the others by the heat flux, and we gave that sum's delta function a Gaussian's standard deviation of 0.95 to 1 meV, which is four spacings of the lower half of the modes. The modes have Bose–Einstein statistics, and the structure is frozen at every temperature. Anharmonicity, the long free paths of sound waves, any electrons' heat and a film's interfaces are left out.", "known_error": "It usually reads low, and it failed its check on films. For about 55 bulk oxide glasses at room temperature, it gave a median 0.8 of the measured value, and 0.65 to 1.1 for eight in ten. About a quarter of those were measured as diffusivities, which we multiplied by our own heat capacities. For 19 oxide and nitride films the median was 0.8 too, but that range was 0.5 to 1.6, and it predicted the changes between one laboratory's films no better than assuming none. In–Zn and In–Ga–Zn oxides read 0.45 to 0.75, and no oxide of Hf or Zr could be checked. Other temperatures are nearly unchecked, and the cold values can be much lower still, as Si₃N₄'s was at 100 K.", "numerical_tests": "In tests on three to fourteen oxide cells each, other k-points, a higher cutoff or HSE06 moved the value at 300 K by under 2%. Twice the atoms moved Al₂O₃'s by 2%, and SiO₂'s by −1 ± 8%. VASP's force constants, with our own sum, agreed within 3% in two cells.", "cautions": ["Some of these results are doubtful; see the notes after them."], "at_300_k_w_per_m_k": 0.692, "its_standard_error_over_the_cells": 0.02, "by_cell_at_300_k_w_per_m_k": {"1": 0.747, "2": 0.662, "3": 0.659, "4": 0.625, "5": 0.77, "6": 0.687}, "thermal_diffusivity_at_300_k_mm2_per_s": 0.283, "by_temperature_w_per_m_k": {"100 K": 0.407, "150 K": 0.523, "200 K": 0.601, "250 K": 0.654, "300 K": 0.692, "400 K": 0.737, "500 K": 0.763, "600 K": 0.778}, "notes_on_the_results": {"cautions": ["In cells 2 and 3, some interpolated modes away from Γ are imaginary, and are left out."]}}, "minimum_thermal_conductivity": {"method": "Cahill and Pohl's formula, for comparison, with the speeds of sound from Voigt's averages of VASP's r²SCAN+rVV10 elastic constants. For those a learned potential proposed how the ions follow a strain.", "known_error": "For about 75 oxides and nitrides, the value at 300 K was a median 1.0 times the measured one, and 0.7 to 1.6 for eight in ten. Such cells' Young's moduli average about a fifth under the measured ones, so the speeds are probably a tenth low.", "longitudinal_and_transverse_speeds_km_per_s": [4.56, 2.26], "at_300_k_w_per_m_k": 0.83, "at_high_temperature_w_per_m_k": 0.91}, "thermodynamics": {"method": "Our harmonic sums over the same r²SCAN+rVV10 modes of our DFT code, at constant volume.", "known_error": "They weren't checked against measurements. They leave out anharmonicity, expansion, the glass transition and the configurational entropy.", "heat_capacity_j_per_g_k": {"100 K": 0.173, "150 K": 0.243, "200 K": 0.296, "250 K": 0.335, "300 K": 0.364, "400 K": 0.4, "500 K": 0.421, "600 K": 0.434}, "vibrational_entropy_at_300_k_j_per_k_and_mole_of_atoms": 22.7, "zero_point_energy_mev_per_atom": 63.5}, "vibrations": {"method": "Our sums over the same harmonic r²SCAN+rVV10 modes and Allen–Feldman diffusivities of our DFT code, with the cells pooled. A participation ratio is 1 where all atoms share a mode's energy equally.", "known_error": "They weren't checked against measurements. In four cells of various glasses, VASP's wavenumbers agreed within about 5 cm⁻¹ (root mean square). So small a cell describes the lowest band poorly, and overstates a localised mode's participation ratio.", "columns": ["per cent of the modes", "their mean diffusivity in mm²/s", "per cent of the conductivity at 300 K", "their mean participation ratio at Γ", "per cent of the infrared intensity at Γ, by the Born charges of every cell"], "by_wavenumber_per_cm": {"0 to 50": [2.9, 0.632, 8.3, 0.21, 0.3], "50 to 100": [10.4, 0.407, 19.0, 0.29, 1.3], "100 to 150": [12.0, 0.354, 18.8, 0.33, 2.7], "150 to 200": [10.1, 0.327, 14.2, 0.37, 4.1], "200 to 250": [8.4, 0.249, 8.7, 0.37, 4.9], "250 to 300": [6.9, 0.184, 5.0, 0.33, 6.5], "300 to 350": [6.5, 0.204, 4.9, 0.28, 9.8], "350 to 400": [6.4, 0.217, 4.9, 0.26, 8.9], "400 to 450": [6.1, 0.207, 4.1, 0.23, 9.8], "450 to 500": [5.4, 0.201, 3.2, 0.2, 9.1], "500 to 550": [5.0, 0.192, 2.7, 0.19, 6.9], "550 to 600": [4.7, 0.179, 2.1, 0.15, 7.3], "600 to 650": [4.0, 0.18, 1.6, 0.13, 6.0], "650 to 700": [2.9, 0.157, 0.9, 0.1, 4.2], "700 to 750": [2.0, 0.157, 0.6, 0.09, 4.4], "750 to 800": [1.7, 0.146, 0.4, 0.09, 5.5], "800 to 850": [1.4, 0.138, 0.3, 0.08, 3.3], "850 to 900": [1.3, 0.067, 0.1, 0.05, 2.7], "900 to 950": [1.4, 0.024, 0.0, 0.03, 1.9], "950 to 1000": [0.4, 0.01, 0.0, 0.03, 0.4]}}, "dielectric_response": {"method": "Perturbation theory in r²SCAN+rVV10 by our DFT code, on a shifted 2×2×2 mesh, with the ions' part from the harmonic modes at Γ. One soft mode can dominate that part in a cell, so these are medians over every cell.", "known_error": "These weren't themselves checked against measurements. In 356 oxide cells both constants were a median 2% above those of a method in VASP, whose static constant erred by about 25% against measured oxides. That one was 1.6 to 1.8 times too high for five of nine films with much La or Zr, and only 0.4 to 0.6 of the four highest measured constants, those of Nb₂O₅, SrTa₂O₆, LaLuO₃ and a bismuth borate.", "electronic_dielectric_constant": 4.24, "static_dielectric_constant": 17.4, "mean_born_charges_e": {"In": 3.36, "O": -2.09, "W": 5.62, "Zn": 2.23}}, "run_times": ["r²SCAN+rVV10 relaxation, perturbation theory with a field and Allen–Feldman sums in our DFT code, 6 runs (96 to 103 atoms): 516 to 850 s each on 16 vCPUs (AMD EPYC, Intel Xeon)."]}